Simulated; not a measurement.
{"formula": "KCaBr3", "space_group": "Cmcm", "property": "spin–orbit splittings at the band edges", "method": {"name": "r²SCAN with spin–orbit coupling", "program": "dft", "known_error": "In our tests on 11 semiconductors with no atom heavier than tellurium, r²SCAN's split-off energies were typically 5% under the measured ones (in Carrier and Wei, arXiv:cond-mat/0403409), while its gaps are usually too narrow, and its spin splittings have had only one test against measurement (Sakano et al., arXiv:1205.3005)."}, "notes": ["The bands, and so the gap, were made self-consistent with spin–orbit coupling, with no atom moved.", "The crystal has an inversion, which with time reversal keeps every level twofold, so no band's spins are split.", "Coordinates of k are in the reciprocal axes of the conventional cell.", "The remaining notes are on the crystal's structure and ground state.", "The gap of a halide in r²SCAN+rVV10 is typically 25 to 35% too narrow, by our tests."], "caution": "Some of these results are doubtful; see the notes after them.", "structure": {"cell": {"a": 4.228, "b": 13.884, "c": 10.694}, "sites": [["K", "4c", 0, 0.252, 0.25], ["Ca", "4a", 0, 0, 0], ["Br", "4c", 0, 0.9287, 0.25], ["Br", "8f", 0, 0.3633, 0.5564]], "relaxed_in": "r²SCAN+rVV10", "starting_structure": "a calculated one from the Materials Project"}, "values": {"r²SCAN_gap_without_the_coupling_eV": 5.07, "r²SCAN_gap_with_the_coupling_eV": 4.95, "valence_top_at": "Γ", "conduction_bottom_at": "zone-boundary point k = (0, 1, 0)", "valence_spin_splitting_meV": 0, "valence_spin_splitting_coefficient_α_eV_Å": 0, "conduction_spin_splitting_meV": 0, "conduction_spin_splitting_coefficient_α_eV_Å": 0}, "ground_state": {"method": "r²SCAN+rVV10", "program": "dft", "energy_above_hull_meV_per_atom": 0, "magnetic_order": "none"}, "notes_on_the_results": {"notes": ["Without the coupling, the valence edge at Γ has three levels within 107 meV. With it, the second pair of levels there lies 56 meV lower than the first, and the third 324 meV lower. The closest fit to one threefold level has a split-off energy of 287 meV. That doesn't count as a value, since without the coupling another level lies only 263 meV beyond them, and may be among those pairs.", "Without the coupling, the conduction edge isn't a threefold level that lies clear of the other bands, so it gets no split-off energy.", "The remaining notes are on the crystal's structure and ground state.", "Only estimates put some other structures of this formula higher, so one may still be lower. They rest partly on a stored DFT result in the DFT code's r²SCAN, shifted by a fit to the scale of the DFT code's r²SCAN+rVV10, and partly on a structure that a learned potential relaxed, and DFT didn't."]}, "run_times": {"this_property": ["r²SCAN single point, 2 runs (10 atoms): 11 s (48 k-points) and 24 s (144 k-points) on 4 vCPUs (Intel Xeon).", "r²SCAN single point with band energies, 2 runs (10 atoms, 48 k-points): 14 s (bands at 8 k-points) and 25 s (bands at 52 k-points) on 4 vCPUs (Intel Xeon).", "r²SCAN+SOC single point with band energies (10 atoms, 48 k-points, with a search for the band edges over many further k-points): 23 s on 16 vCPUs (Intel Xeon).", "Together these used 11 vCPU-minutes."]}}